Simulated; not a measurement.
{"fragment": "Rh(Me-amd)(CO)", "formula": "RhC5H9N2O", "abbreviations": {"Me-amd": "N,N'-dimethylacetamidinate, C4H9N2"}, "face": "MnP-type RhSi(011)", "about": "Part of a network of reactions for the thermal atomic layer deposition of RhSi on itself. The slab was cut from the crystal at rev-vdW-DF2's lattice (a = 5.570, b = 3.107, c = 6.393 Å), and is 7.0 Å thick, with its lowest 50% of atoms held and Si outermost. In rev-vdW-DF2 it had the lowest surface energy of 38 endings of 9 low-index faces that aren't polar, each in its smallest cell, at chemical potentials midway between those of the film's equilibria with its two neighbouring solids. In rev-vdW-DF2's tests of this slab with Cl, CO and an adatom, a finer k-mesh than the energies' moved an energy of adsorption by up to 0.02 eV (1.2%), and more held layers by 0.05 eV (3.8%), where the percentages are of those energies' mean size. The film is taken to be this form of the crystal, though it may grow in another, or be amorphous.", "method": "Plane-wave PAW DFT. rev-vdW-DF2 made the structures and vibrations, from starts that learned potentials proposed, and r²SCAN+rVV10, optB88-vdW and RPBE are single points on those structures. optB88-vdW is close kin to rev-vdW-DF2, so their agreement shows little, and RPBE has no dispersion, so it binds large fragments too weakly. A star marks what is adsorbed. Each fragment is alone in its cell on a clean face, where a film that grows is crowded and rough. Energies are electronic, with no zero-point energy unless they say so. The slab is Rh48Si48, with its lowest 48 atoms held, in a cell of 1.58 nm² by 25 Å, with a dipole correction. Its k-mesh is 2×2 shifted for structures and 2×2 shifted for energies, which are extrapolated from a Gaussian smearing of 0.2 eV. Each energy had a search for lower electronic states. rev-vdW-DF2's also tested for a magnet, and the other methods have spin only where it found one. Free molecules and solids were relaxed in rev-vdW-DF2 too, in cells and meshes of their own, and each method has one cutoff for them and the slab. Atoms count as bonded within 1.22 times the sum of their covalent radii plus 0.1 Å, and hollows of different stacking aren't told apart. Wavenumbers are with the slab held still, so by the reduced mass the stretch of a bond to one of its atoms is too low, by up to about half where that atom is much the lighter.", "search": "The learned potential PET-MAD relaxed 112 starts, which were made by docking it at random sites. It then tried 96 changes to the lowest. Another learned potential relaxed 144 more starts. DFT relaxed 4 of the proposed structures.", "known_errors": ["Against 9 binding energies of H, O and small molecules on Ru, Rh and Ir, derived from measurements, the mean absolute error was 0.33 eV (29% of the mean size) in rev-vdW-DF2, 0.49 (43%) in r²SCAN+rVV10, 0.33 (29%) in optB88-vdW and 0.29 (25%) in RPBE. In rev-vdW-DF2, all of them were too strong. RPBE's error is mostly that of NH₃ and two alkanes, which it binds too weakly or not at all. In rev-vdW-DF2, 7 differences between them of over 0.2 eV (0.61 on average) were 25% off, and 100% had the right sign. So rev-vdW-DF2 missed our pass mark (0.2 eV and 25%, with differences under 50% off and 85% right in sign). Trends between faces are barely tested. No measured case had a halogen, a precursor or a large ligand, or was on Mo or a compound.", "In all 26 whole reactions that were checked against tabulated enthalpies (of metal halides, carbonyls and RuO₄), all four methods put the way from the gaseous precursor to the film too far uphill, by a mean 1.6 to 1.9 eV a molecule (47% to 57% of the mean size). Their spread doesn't show this error, and how it's shared among the steps is unknown.", "A random 75 early fragments were searched again, about three times as hard and from another seed. In rev-vdW-DF2 that found a state over 0.1 eV lower (3% of a mean formation energy) in 6 of them, by at most 0.8 eV. The larger ones among them had had about 50 to 65 starts on PET-MAD, where later ones have 112."], "first_starts_that_became_something_else_on_PET-MAD": {"Rh(CO)* + Me-amd*": 2}, "formation_energy_eV": {"reaction": "Rh(solid) + 5 CH4(g) + 2 NH3(g) + H2O(g) → Rh(Me-amd)(CO)* + 9.5 H2(g)", "rev-vdW-DF2": 3.93, "r²SCAN+rVV10": 4.53, "optB88-vdW": 3.68, "RPBE": 6.18, "range": "2.50 eV, 55% of their mean size (0.85 eV without RPBE)", "signs": "agree"}, "in_rev-vdW-DF2": {"bonded": "Rh to 4 Rh and 2 Si; N to 1 Rh; N to 1 Si", "bonds_to_the_slab_Å": {"Rh1–Si(s)": [2.32, 2.5], "Rh1–Rh(s)": [2.72, 2.75, 2.89, 3.04], "N6–Rh(s)": [2.44], "N12–Si(s)": [1.83]}, "own_bonds_Å": {"Rh1–N6": 2.21, "C2–N6": 1.47, "N6–C7": 1.35, "C7–C8": 1.5, "C7–N12": 1.35, "N12–C13": 1.47, "Rh1–C17": 1.85, "C17–O18": 1.16}, "bader_charge_e": -0.85, "bader_charges_e": {"Rh1": -0.07, "C2": 0.31, "N6": -1.04, "C7": 0.99, "C8": 0.02, "N12": -1.4, "C13": 0.32, "C17": 0.92, "O18": -1.13}, "work_function_eV": {"clean": 4.84, "with_it": 4.05}, "d_band_centre_of_the_bonded_atoms_when_clean_eV": -2.07, "largest_move_of_a_slab_atom_Å": 0.22, "poses_and_their_eV_above_it_on_the_structures_mesh": [["Rh to 4 Rh and 2 Si; N to 1 Rh; N to 1 Si", 0.0], ["Rh to 4 Rh and 2 Si; N to 1 Si", 0.0]], "structure_Å": "Rh1 0.00 0.00 1.01; C2 1.88 1.83 2.59; H3 1.43 2.53 1.86; H4 1.25 1.83 3.49; H5 2.88 2.21 2.85; N6 1.93 0.50 1.97; C7 2.62 -0.45 2.64; C8 3.10 -0.18 4.03; H9 2.31 0.26 4.65; H10 3.93 0.55 3.99; H11 3.48 -1.08 4.52; N12 2.94 -1.61 2.03; C13 3.46 -2.75 2.79; H14 3.46 -3.62 2.11; H15 2.82 -2.99 3.65; H16 4.49 -2.59 3.12; C17 -0.86 -1.08 2.25; O18 -1.41 -1.77 3.00; Si(s) 0.08 0.11 -1.49; Rh(s) 0.20 2.46 -0.78; Rh(s) 0.75 -2.14 -0.79; Rh(s) -1.89 -1.12 -0.60; Rh(s) 2.29 0.47 -0.44; Si(s) -1.75 1.30 0.21; Si(s) 2.95 -1.73 0.20"}, "run_times": ["a search for a fragment's poses with the learned potential PET-MAD (114 atoms): 1,212 s on 16 vCPUs (AMD EPYC).", "relaxations with a learned potential, and not DFT (114 atoms): 22 s on one shared H100.", "rev-vdW-DF2 relaxation of a slab, 5 runs (96 to 114 atoms): 34 to 1,699 s each on 16 vCPUs (AMD EPYC, Intel Xeon).", "rev-vdW-DF2 single point on a slab, with a search for lower electronic states, 4 runs (96 to 114 atoms): 30 to 940 s each on 16 vCPUs (AMD EPYC, Intel Xeon).", "r²SCAN+rVV10 single point on a slab, with a search for lower electronic states, 2 runs (96 to 114 atoms): 138 to 242 s each on 16 vCPUs (AMD EPYC).", "optB88-vdW single point on a slab, with a search for lower electronic states, 2 runs (96 to 114 atoms): 26 to 134 s each on 16 vCPUs (AMD EPYC).", "RPBE single point on a slab, with a search for lower electronic states, 2 runs (96 to 114 atoms): 19 to 36 s each on 16 vCPUs (AMD EPYC).", "rev-vdW-DF2 force constants of an adsorbate by finite differences in the DFT code, 3 runs (114 atoms): 834 to 1,120 s each on 16 vCPUs (AMD EPYC, Intel Xeon)."]}